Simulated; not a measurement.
{"subject": "Diffusion of one Ta adatom on Cu(111) under 1.5% of biaxial compression", "series": ["Adatoms on Cu(111) under 1.5% of biaxial compression, in which the adatom changes", "Ta adatoms on Cu(111), under strain, in which the biaxial strain changes"], "substrate": "The cell has Cu₆₄ and one adatom, in 9.92 × 9.92 Å at 60°, and is 21.7 Å high. It was cut from the fcc crystal (a = 3.561 Å in r²SCAN+rVV10), with close-packed rows along x, and its lowest 32 atoms are held. The clean slab was relaxed in each semilocal method, also from one random shake, which found nothing lower by over 0.02 eV. No other reconstruction was tried, whatever the real face does.", "method": {"r²SCAN+rVV10": "Plane-wave PAW in the DFT code, with a cutoff of 450 eV (the middle of a smooth one), 3 × 3 k-points centred on Γ, Gaussian smearing of 0.15 eV extrapolated to zero, and a dipole correction. Spin is collinear, with a free moment. Each site and saddle is converged to 0.03 eV/Å on DFT's own forces, and each saddle's DFT curvature along its path is negative or nearly zero, unless a doubt says otherwise. Forces had an SCF tolerance of 1e-6 eV an atom, which is looser than the default. Each energy had the default, and the program's search for lower electronic states.", "PBEsol": "Converged in the same way at its own lattice constant (+0.1%), with a cutoff of 420 eV. Its points began at r²SCAN+rVV10's, and it had no search of its own for other sites or paths.", "RPBE": "Converged in the same way at its own lattice constant (+3.2%), with a cutoff of 420 eV. Its points began at r²SCAN+rVV10's, and it had no search of its own for other sites or paths.", "search": "The learned potential PET-MAD-S v1.6.0 and then PET-OMat-S v1.0.0, corrected to this case's 14 r²SCAN+rVV10 points, proposed the structures. From 6 unlike places it found 1 site and traced 2 paths between sites, and 2 exchanges with one surface atom, of which DFT followed the lowest if it came within about 0.6 eV of the hops. Every energy here is DFT's, but which sites a saddle joins, and the stability of each point in other directions, rest on that corrected potential. An exchange that DFT didn't follow can still end far below the adatom's lowest site.", "left_out": "The energies have no zero-point or thermal part, and no spin–orbit coupling. The cell is neutral, and the surface has no defects but those named."}, "known_errors": ["No measurement on a strained, capped, alloyed or partly covered metal was compared. Against 87 measured barriers on flat faces, mostly of metals, r²SCAN+rVV10's median error is 26% (0.08 eV), more often too high than too low, which misses our mark of 20%. Between cases that share an adatom or a substrate and differ by over 0.1 eV, it has the right order in 169 of 186 pairs, with a mean error of 47% of the mean difference. The measurements have errors too, and those of different laboratories sometimes differ severalfold. On the 67 that all three have, the median errors are 25% in r²SCAN+rVV10, 26% in PBEsol and 19% in RPBE.", "Against 26 measured adsorption energies of metal atoms, nearly all on metals, r²SCAN+rVV10's median error is 26% (0.53 eV; always guessing the measured median gives 15%), and it binds too strongly in 21. That misses our mark of 10%.", "A harder search from other starts, begun on another potential, was made for 24 random cases of this sort. It changed none of 31 barriers by over 0.03 eV, and 2 more had a value in only one of the searches. Rearranged structures are only met by chance, and it met one over 0.1 eV below the usual search's lowest in 1 of those cases. In one its lowest site was 1.6 eV (20%) higher.", "In 15 random cases on flat metals, two more layers with a finer k-mesh and more vacuum changed barriers by a mean of 0.01 eV (2% of their mean size) and at most 0.03 eV, and adsorption energies by a mean of 0.04 eV (1% or less of their mean size) and at most 0.14 eV. In 1 case the larger cell gave no barrier. In one more the two cells' lowest sites were unlike structures, 2.8 eV apart.", "In 11 random cases on flat metals, a wider cell changed barriers by a mean of 0.01 eV (3% of their mean size) and at most 0.07 eV, and adsorption energies by a mean of 0.04 eV (1% of their mean size) and at most 0.11 eV. In one more the two cells' lowest sites were unlike structures, 1.1 eV apart."], "meanings": "An adsorption energy is from the clean slab and the free atom, and is negative where the atom binds. A barrier for hopping is the highest saddle on the lowest route that was found from the adatom's lowest site to a copy of it, less that site's energy. A structure counts as rearranged, and not as a site, if an atom of the slab has left its place, or if the adatom lies over 2 Å below where it would touch the slab from above (by covalent radii).", "energies_eV": {"barrier for hopping, in the easiest direction": {"r²SCAN+rVV10": 0.031, "PBEsol": 0.05, "RPBE": 0.037}, "adsorption energy": {"r²SCAN+rVV10": -4.063, "PBEsol": -4.558, "RPBE": -3.276}}, "agreement_between_methods": ["The barrier for hopping spans 0.019 eV among these 3 methods, or 48% of their mean size.", "The adsorption energy spans 1.282 eV among these 3 methods, or 32% of their mean size.", "They agree on the sign of each energy that more than one of them gives."], "rates_per_second": {"about": "At 25, 100, 250 and 400 °C, for crossing one copy of that saddle from the site that its barrier counts from, by transition-state theory with no tunnelling or recrossing. Every method takes r²SCAN+rVV10's prefactors, which treat the adatom alone, on a held slab, as a quantum harmonic oscillator. The prefactors haven't been checked against measurements, and an error of 0.1 eV in a barrier changes a rate 49-fold at 25 °C and 5.6-fold at 400 °C.", "hopping, in the easiest direction": {"prefactor": "1.6e12, 1.6e12, 1.6e12, 1.6e12 (from vibrations of 1.2, 2.4 and 4.1 THz at the site, and 2.0 and 3.7 THz across the saddle)", "note": "The barrier is under 3 kT from 25 °C in r²SCAN+rVV10, PBEsol and RPBE. The motion is then no longer by separate hops, and the rate is only a scale.", "r²SCAN+rVV10": "4.8e11, 6.2e11, 8.1e11, 9.4e11", "PBEsol": "2.3e11, 3.4e11, 5.3e11, 6.8e11", "RPBE": "3.8e11, 5.1e11, 7.1e11, 8.5e11", "fastest_over_slowest": "2.1, 1.8, 1.5, 1.4"}}, "routes_in_r²SCAN+rVV10": {"barrier for hopping, in the easiest direction": "Routes of this height span the whole plane. On the corrected potential one of them has 2 moves, of 1.2 and 1.2 Å, and advances by (-2.5, 0.0) Å."}, "sites_and_saddles_in_r²SCAN+rVV10": {"lowest site": {"place": "a bridge", "nearest_neighbours_A": "2 Cu at 2.38, 1 Cu at 2.64, 1 Cu at 2.70", "height_over_the_clean_slab's_outermost_atom_A": 1.82, "most_displaced_atom_of_the_slab": "Cu, by 0.18 Å", "adatom's_Bader_charge_e": 0.68, "adatom's_Hirshfeld_moment_muB": 1.81, "cell's_moment_muB": 2.42, "change_in_the_work_function_eV": -0.98, "atoms_around_the_adatom_A": "Ta 0.00 0.00 0.00; Cu -0.64 -1.21 -1.95; Cu 0.72 1.15 -1.95; Cu -1.77 1.02 -1.68; Cu 1.84 -1.06 -1.68; Cu -0.58 3.21 -1.79; Cu -3.07 -1.10 -1.79; Cu 3.15 1.05 -1.78; Cu 0.67 -3.26 -1.78; Cu -0.58 0.33 -3.90; Cu 1.91 3.23 -1.82; Cu -1.84 -3.27 -1.82"}, "saddle of the hop": {"energy_over_the_lowest_site_eV": 0.031, "place": "an fcc hollow (above no atom of the second layer)", "nearest_neighbours_A": "1 Cu at 2.40, 2 Cu at 2.45", "height_over_the_clean_slab's_outermost_atom_A": 1.85, "most_displaced_atom_of_the_slab": "Cu, by 0.15 Å", "adatom's_Bader_charge_e": 0.66, "adatom's_Hirshfeld_moment_muB": 2.04, "cell's_moment_muB": 2.7, "change_in_the_work_function_eV": -0.95, "adatom's_rough_share_of_the_motion_along_the_path": 0.76, "atoms_around_the_adatom_A": "Ta 0.00 0.00 0.00; Cu 0.00 1.37 -1.96; Cu -1.28 -0.90 -1.88; Cu 1.28 -0.90 -1.88; Cu -2.45 1.26 -1.74; Cu 2.45 1.26 -1.74; Cu 0.00 -3.01 -1.78; Cu -1.24 3.45 -1.84; Cu 1.25 3.45 -1.84; Cu -1.24 0.56 -3.93; Cu 1.25 0.56 -3.93"}}, "clean_surface": {"work_function_eV": {"r²SCAN+rVV10": 4.97, "PBEsol": 4.97, "RPBE": 4.64}, "top_layer's_d_band_centre_from_the_Fermi_level_eV": {"r²SCAN+rVV10": {"Cu": -2.69}}}, "free_atom": {"moment_muB": {"r²SCAN+rVV10": 3.0, "PBEsol": 3.0, "RPBE": 3.0}}, "run_times": ["r²SCAN+rVV10 relaxation of a bulk metal in the DFT code (1 atoms): 8 s on 8 vCPUs (AMD EPYC).", "r²SCAN+rVV10 relaxation of a clean slab (64 atoms): 375 s on 16 vCPUs (AMD EPYC).", "search for sites and paths on the learned potential PET-MAD-S v1.6.0 (65 atoms): 107 s on 8 vCPUs (Intel Xeon).", "r²SCAN+rVV10 single points that steer the search in the DFT code, 4 runs (65 atoms): 14 to 18 s each on one H100.", "search for sites and paths on the learned potential PET-OMat-S v1.0.0, corrected to the DFT points so far, 4 runs (65 atoms): 43 to 181 s each on 8 vCPUs (AMD EPYC, Intel Xeon).", "r²SCAN+rVV10 points that settle a minimum, and its search for lower states, in the DFT code (65 atoms): 42 s on one H100.", "r²SCAN+rVV10 points that settle a saddle, and its search for lower states, in the DFT code, 2 runs (65 atoms): 50 to 55 s each on one H100.", "r²SCAN+rVV10 single point of a clean slab, with the search for lower states, in the DFT code (64 atoms): 268 s on 16 vCPUs (AMD EPYC).", "r²SCAN+rVV10 states of a free atom in the DFT code (1 atoms): 49 s on 8 vCPUs (AMD EPYC).", "r²SCAN+rVV10 single points for the adatom's vibrations in the DFT code, 2 runs (65 atoms): 33 to 44 s each on one H100.", "PBEsol relaxation of a bulk metal in the DFT code (1 atoms): 7 s on 8 vCPUs (AMD EPYC).", "PBEsol relaxation of a clean slab, 2 runs (64 atoms): 14 to 215 s each on 16 vCPUs (AMD EPYC).", "PBEsol single point of a clean slab, with the search for lower states, in the DFT code (64 atoms): 183 s on 16 vCPUs (AMD EPYC).", "PBEsol states of a free atom in the DFT code (1 atoms): 16 s on 8 vCPUs (AMD EPYC).", "PBEsol points that settle a minimum, and its search for lower states, in the DFT code (65 atoms): 40 s on one H100.", "PBEsol points that settle a saddle, and its search for lower states, in the DFT code, 2 runs (65 atoms): 31 s each on one H100.", "RPBE relaxation of a bulk metal in the DFT code (1 atoms): 6 s on 8 vCPUs (AMD EPYC).", "RPBE relaxation of a clean slab, 2 runs (64 atoms): 24 to 195 s each on 16 vCPUs (AMD EPYC).", "RPBE single point of a clean slab, with the search for lower states, in the DFT code (64 atoms): 233 s on 16 vCPUs (AMD EPYC).", "RPBE states of a free atom in the DFT code (1 atoms): 17 s on 8 vCPUs (AMD EPYC).", "RPBE points that settle a minimum, and its search for lower states, in the DFT code (65 atoms): 37 s on one H100.", "RPBE points that settle a saddle, and its search for lower states, in the DFT code, 2 runs (65 atoms): 31 to 45 s each on one H100."]}